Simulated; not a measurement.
{"step": "Si2H6* → SiH3SiH2* + H*", "covered_by": "iPr-amd*, 2 in the cell, or 1.3 a nm²", "abbreviations": {"iPr-amd": "N,N'-diisopropylacetamidinate, C8H17N2"}, "face": "CoSi(100)", "about": "Part of a network of reactions for the thermal atomic layer deposition of CoSi on itself. The slab was cut from the crystal at rev-vdW-DF2's lattice (a = 4.419 Å), and is 7.5 Å thick, with its lowest 50% of atoms held and Co and Si outermost. In rev-vdW-DF2 it had the lowest surface energy, by only 1 to 3%, of 29 endings of 6 low-index faces that aren't polar, each in its smallest cell, at chemical potentials midway between those of the film's equilibria with its two neighbouring solids. In rev-vdW-DF2's tests of this slab with Cl, CO and an adatom, a finer k-mesh than the energies' moved an energy of adsorption by up to 0.008 eV (0.5%), a wider cell (where the site was the same) by 0.005 eV (0.3%), and more held layers by 0.01 eV (0.7%), where the percentages are of those energies' mean size. The clean slab has no moment in rev-vdW-DF2, but r²SCAN+rVV10 has a magnetic state that is 20 meV an atom lower, which isn't used.", "method": "Plane-wave PAW DFT in our DFT code. rev-vdW-DF2 made the structures and vibrations, from starts that learned potentials proposed, and r²SCAN+rVV10, optB88-vdW and RPBE are single points on those structures. optB88-vdW is close kin to rev-vdW-DF2, so their agreement shows little. RPBE has no dispersion, so it binds large fragments too weakly, to the slab and to each other. A star marks what is adsorbed. Energies are electronic, with no zero-point energy unless they say so. PET-MAD ran with D3 dispersion. The slab is Co64Si64, with its lowest 64 atoms held, in a cell of 1.56 nm² by 25 Å, with a dipole correction. Its k-mesh is 2×2 shifted for structures and 2×2 shifted for energies, which are extrapolated from a Gaussian smearing of 0.2 eV. Each energy had a search for lower electronic states. rev-vdW-DF2's also tested for a magnet, and the other methods have spin only where it found one. In a bond or a structure the slab's atoms are marked (s) and the layer's (l), and z is from the slab's highest atom under the layer alone. Atoms count as bonded within 1.22 times the sum of their covalent radii plus 0.1 Å, and hollows of different stacking aren't told apart. Wavenumbers are with the slab held still, so by the reduced mass the stretch of a bond to one of its atoms is too low, by up to about half where that atom is much the lighter. The layer is held still too, so the stretch of a heavy atom's bond to one of its light atoms can be several times too low. The layer's copies are spectators, and whatever the equation names is added to them. Every structure has that same count, which stay whole on the slab but are arranged anew, and its energy is taken against the layer alone, as its own search arranged it, which needn't be the lowest way. What is added can squeeze the spectators into the rest of a small cell, which can cost more than on a wide face at this coverage. Only a metal atom that is added, bare or in a complex, may bond to spectators, and not if one of its ligands is their like. Any other bond to one counts as another species, and so as another step. Whether such a layer would form, or last at a process's temperature, isn't tested here. Each reactant and product is at its lowest found, in a cell of its own with the whole layer. But Si2H6* was sought by landing the free molecule, so a lower form may lie behind a barrier. A path may pass through such a form, and the values still count from the given one.", "the_layer_alone_in_rev-vdW-DF2": {"copies_by_their_bonds": {"N to 1 Co; N to 1 Si": 2}}, "search": "The learned potential PET-MAD began 18 scans and 40 guesses with the bonds half made, tried tops in 64 further arrangements of the spectators, and refined the lowest. DFT tried 3 of its lowest paths, and a lower one may exist. Moves between sites, of the spectators too, are taken to be faster than the step.", "known_errors": ["Against 15 barriers of small molecules on Ru, Rh, Ir and NiAl, derived from measurements (three are those of functionals that match molecular beams, one of them RPBE), the mean absolute error was 0.41 eV (46% of the mean size) in rev-vdW-DF2, 0.50 (55%) in r²SCAN+rVV10, 0.35 (39%) in optB88-vdW and 0.16 (18%) in RPBE. On average rev-vdW-DF2 put the 7 from the gas 0.56 eV (77%) too low, the 5 splittings on the surface 0.29 eV (31%) too low and the 3 recombinations 0.28 eV (22%) too high. In rev-vdW-DF2, 29 differences between them of over 0.2 eV (0.87 on average) were 58% off, and 86% had the right sign. So rev-vdW-DF2 missed our pass mark (0.2 eV and 25%, with differences under 50% off and 85% right in sign). RPBE met it. Trends between faces are barely tested. No measured case had a halogen, a precursor or a large ligand, or was on Mo or a silicide.", "That check is of clean faces. Among spectators only two values were checked, water's binding among O on Ru and CO's barrier to burning among O on Rh (with 0.44 of a layer, against the measured 0.5), and the mean absolute error was 0.18 eV (20% of the mean size) in rev-vdW-DF2, 0.33 (37%) in r²SCAN+rVV10, 0.18 (21%) in optB88-vdW and 0.27 (30%) in RPBE. These are too few for a pass.", "A lower arrangement may exist. A fragment that is no step's reactant has seldom had such a start.", "Of 161 random states and tops on covered faces, a search twice as long from another seed found one lower by over 0.1 eV for 29 (18%), by 1.12 eV at most, and only a higher one for 25. It found one for 1 of the 2 that had none.", "In 14 random cases with no spin in the narrower cells, VASP's r²SCAN+rVV10 gave the saddles' heights over their two ends within 0.008 eV of this program's on average (1.0% of their mean size), and 0.04 eV at worst."], "outcome": "The top is a saddle that was converged on DFT's forces, with a negative curvature along its mode. DFT relaxations from its two sides gave the structures before and after it. Those could stop at 0.05 eV/Å, so either may be a shelf and no true minimum.", "top_above_the_reactants_eV": {"covered": {"rev-vdW-DF2": 0.46, "r²SCAN+rVV10": 0.41, "optB88-vdW": 0.56, "RPBE": 0.41, "range": "0.15 eV, 33% of their mean size (0.15 eV without RPBE)"}, "clean": {"rev-vdW-DF2": 0.2, "r²SCAN+rVV10": 0.21, "optB88-vdW": 0.23, "RPBE": 0.24}}, "top_above_the_free_molecule_eV": {"covered": {"rev-vdW-DF2": -1.77, "r²SCAN+rVV10": -2.13, "optB88-vdW": -1.54, "RPBE": -0.3, "range": "1.83 eV, 128% of their mean size (0.59 eV without RPBE)", "signs": "agree"}, "clean": {"rev-vdW-DF2": -2.06, "r²SCAN+rVV10": -2.46, "optB88-vdW": -1.82, "RPBE": -1.09}}, "top_above_the_products_eV": {"covered": {"rev-vdW-DF2": 1.12, "r²SCAN+rVV10": 1.22, "optB88-vdW": 1.07, "RPBE": 1.02, "range": "0.20 eV, 18% of their mean size (0.15 eV without RPBE)"}, "clean": {"rev-vdW-DF2": 0.71, "r²SCAN+rVV10": 0.75, "optB88-vdW": 0.62, "RPBE": 0.65}}, "reaction_energy_eV": {"covered": {"rev-vdW-DF2": -0.66, "r²SCAN+rVV10": -0.81, "optB88-vdW": -0.51, "RPBE": -0.61, "range": "0.30 eV, 46% of their mean size (0.30 eV without RPBE)", "signs": "agree"}, "clean": {"rev-vdW-DF2": -0.5, "r²SCAN+rVV10": -0.54, "optB88-vdW": -0.39, "RPBE": -0.41}}, "rise_of_the_top_from_the_clean_face_eV": {"rev-vdW-DF2": 0.28, "r²SCAN+rVV10": 0.33, "optB88-vdW": 0.28, "RPBE": 0.79, "range": "0.51 eV, 121% of their mean size (0.05 eV without RPBE)", "signs": "agree"}, "entrance": "PET-MAD pressed the molecule through the layer onto the slab and lifted it off in several ways, and DFT relaxed only the highest point of the lowest one or two, with the height of its centre held and springs that keep its bonds from stretching far, which can raise it. A point whose layer then moved by over 0.8 Å is passed over, so the easiest way in may be lower. It lay 6.6 Å from the slab, and at -0.16 eV against the free molecule in rev-vdW-DF2. So no clear barrier over the gas was seen, but the potential may hide one further in. The layer moved by up to 0.3 Å in that relaxation, so a point further in may lie higher.", "rates": {"about": "By transition-state theory, at kT/h over the highest in free energy of the top and the two sides, with no tunnelling, diffusion or count of equivalent paths. Where two fragments meet, a constant is per site, and is to be multiplied by both coverages. The adsorbate's atoms vibrate harmonically on a rigid slab, with imaginary modes and those under 50 cm⁻¹ raised to that, which understates the entropy of what is loosely bound. They leave out the layer's own vibrations and the entropy of its arrangements.", "°C": [200, 300, 400], "forward": {"rev-vdW-DF2_zero_point_change_to_the_top_eV": -0.06, "rev-vdW-DF2_prefactor_over_the_top_at_300_°C_per_s": "6.7e+12", "log10_rate_constant_per_s": {"rev-vdW-DF2": [8.5, 9.3, 9.9], "r²SCAN+rVV10": [9.0, 9.7, 10.2], "optB88-vdW": [7.5, 8.4, 9.1], "RPBE": [9.0, 9.7, 10.2], "range": [1.5, 1.3, 1.1], "range_without_RPBE": [1.5, 1.3, 1.1]}}, "backward": {"rev-vdW-DF2_zero_point_change_to_the_top_eV": -0.02, "rev-vdW-DF2_prefactor_over_the_top_at_300_°C_per_s": "2.1e+13", "log10_rate_constant_per_s": {"rev-vdW-DF2": [1.5, 3.7, 5.1], "r²SCAN+rVV10": [0.4, 2.8, 4.4], "optB88-vdW": [2.1, 4.1, 5.6], "RPBE": [2.6, 4.5, 5.9], "range": [2.2, 1.7, 1.5], "range_without_RPBE": [1.7, 1.3, 1.2]}}, "from_the_gas": {"about": "Of an ideal gas that is trapped at every collision, and then either leaves or takes this step, on 15 sites a nm². It assumes a free way to where the path begins, which may be a ready hole in the layer, so the real chance may be orders of magnitude lower.", "collisions_per_site_and_s_at_10_Pa": [10000.0, 9300.0, 8600.0], "log10_chance_per_collision_if_the_way_in_is_free": {"rev-vdW-DF2": [0.0, 0.0, 0.0], "r²SCAN+rVV10": [0.0, 0.0, 0.0], "optB88-vdW": [0.0, 0.0, 0.0], "RPBE": [-1.2, -1.8, -2.1], "range": [1.2, 1.8, 2.1], "range_without_RPBE": [0.0, 0.0, 0.0]}}}, "in_rev-vdW-DF2": {"apart": {"Si2H6*": "Si to 1 Co (×2); H to 1 Co (×2)", "H*": "H to 1 Co and 1 Si", "SiH3SiH2*": "Si to 2 Co and 3 Si; H to 1 Co (×2); Si to 1 Co and 1 Si"}, "along_the_path": {"before": {"eV_against_the_top_on_the_structures_mesh": -0.41, "parting_Si1–H4_Å": 1.82, "bonded": "Si to 1 Co (×2); H to 1 Co (×2)"}, "top": {"eV_against_the_top_on_the_structures_mesh": 0.0, "parting_Si1–H4_Å": 3.14, "bonded": "Si to 2 Co and 2 Si; H to 1 Co and 1 Si; Si to 1 Co and 1 Si; H to 1 Co"}, "after": {"eV_against_the_top_on_the_structures_mesh": -0.7, "parting_Si1–H4_Å": 2.98, "bonded": "Si to 2 Co and 3 Si; H to 1 Co (×2); H to 1 Co and 1 Si; Si to 1 Co and 1 Si"}}, "at_the_top": {"bonds_to_the_slab_Å": {"Si1–Co(s)": [2.38, 2.63], "Si1–Si(s)": [2.8, 2.87], "H4–Co(s)": [1.57], "H4–Si(s)": [1.8], "Si5–Co(s)": [2.29], "Si5–Si(s)": [2.73], "H8–Co(s)": [1.54]}, "own_bonds_Å": {"Si1–H2": 1.52, "Si1–H3": 1.52, "Si1–Si5": 2.43, "Si5–H6": 1.5, "Si5–H7": 1.51, "Si5–H8": 1.8}, "bader_charge_e": -0.46, "bader_charges_e": {"Si1": 1.22, "H2": -0.61, "H3": -0.63, "H4": -0.37, "Si5": 1.57, "H6": -0.66, "H7": -0.64, "H8": -0.34}, "work_function_eV": {"the_layer_alone": 3.44, "with_it": 3.58}, "wavenumbers_cm-1": "159i 92 124 174 266 284 345 386 452 477 480 530 652 689 788 874 887 903 1565 1761 1984 2014 2058 2124", "to_the_nearest_spectators_Å": ["H7–H(l) 2.18", "H3–H(l) 2.21"], "structure_Å": "Si1 0.00 0.00 1.39; H2 -1.19 -0.18 2.32; H3 0.92 -1.04 2.01; H4 -3.05 0.64 1.03; Si5 0.63 2.30 1.91; H6 1.70 2.21 2.95; H7 -0.59 2.76 2.67; H8 1.16 3.93 1.35; Co(s) 0.33 -0.31 -0.94; Si(s) 2.03 1.26 -0.20; Si(s) -1.20 -1.96 -0.21; Co(s) -2.11 0.23 -0.16; Si(s) -4.26 1.21 -0.17; Co(s) 0.97 3.38 -0.07; H(l) -2.06 4.25 3.27; H(l) 2.05 -2.07 3.60"}}, "notes": ["Some of the clean face's values are from a cell of another width."], "doubts": ["Some of these results are doubtful; see the notes after them."], "notes_on_the_results": {"doubts": ["On PET-MAD 14 of 56 starts of Si2H6* broke up, so it may split where it reaches the slab, as most of those starts put it in a ready hole in the layer. Its state is only the lowest that stayed whole.", "In rev-vdW-DF2 1 of 3 starts of Si2H6* on the clean face didn't stay as they were. The lowest of those became SiH3SiH2* + H*, 0.05 eV above the given state, which may be short-lived.", "On PET-MAD 16 of 40 starts of Si2H6* on the clean face broke up, so it may split as it lands. Its state is only the lowest that stayed whole."]}, "run_times": ["a search for a fragment's layers with the learned potential PET-MAD (236 atoms): 4,004 s on 16 vCPUs (AMD EPYC).", "anneals by molecular dynamics, and relaxations with a learned potential, and not DFT (182 atoms): 47 s on one shared H100.", "relaxations with a learned potential, and not DFT (182 atoms): 3 s on one shared H100.", "rev-vdW-DF2 relaxation of a slab in our DFT code, 4 runs (182 atoms): 355 to 525 s each on 16 vCPUs (AMD EPYC).", "rev-vdW-DF2 single point on a slab in our DFT code, with a search for lower electronic states, 3 runs (182 to 190 atoms): 168 to 2,221 s each on 16 vCPUs (AMD EPYC, Intel Xeon).", "a search for a fragment's poses with the learned potential PET-MAD (136 atoms): 817 s on 16 vCPUs (AMD EPYC).", "a search for a step's saddles with the learned potential PET-MAD, 2 runs (136 to 190 atoms): 1,113 to 3,269 s each on 16 vCPUs (AMD EPYC, Intel Xeon).", "a search for a fragment's poses among spectators with the learned potential PET-MAD (190 atoms): 2,536 s on 16 vCPUs (AMD EPYC).", "rev-vdW-DF2 search for a saddle and its ends in our DFT code, with the learned potential PET-MAD choosing the steps (190 atoms): 3,712 s on 16 vCPUs (Intel Xeon).", "r²SCAN+rVV10 single point on a slab in our DFT code, with a search for lower electronic states, 2 runs (182 to 190 atoms): 224 to 472 s each on 16 vCPUs (AMD EPYC).", "optB88-vdW single point on a slab in our DFT code, with a search for lower electronic states, 2 runs (182 to 190 atoms): 61 to 71 s each on 16 vCPUs (AMD EPYC).", "RPBE single point on a slab in our DFT code, with a search for lower electronic states, 2 runs (182 to 190 atoms): 44 to 51 s each on 16 vCPUs (AMD EPYC).", "rev-vdW-DF2 force constants of an adsorbate by finite differences in our DFT code, 2 runs (190 atoms): 844 to 934 s each on 16 vCPUs (AMD EPYC, Intel Xeon)."]}